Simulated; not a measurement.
{"formula": "C2H6O2N4", "space_group": "P2_1/c", "property": "effective masses", "method": {"name": "r²SCAN+rVV10 without spin–orbit coupling or phonons, as the bare bands' conductivity masses, averaged over each edge's carriers at 300 K", "program": "The DFT code and BoltzTraP2 26.3.1"}, "notes": ["A carrier's mass is the harmonic mean over directions.", "The distance to the next band is the least at one k-point, among the states within 0.1 eV of the edge.", "Coordinates of k are in the reciprocal axes of the conventional cell.", "The remaining notes are on the crystal's structure and ground state.", "In a crystal of molecules, the gap in r²SCAN+rVV10 was typically 35 to 45% narrower than by G₀W₀ in our tests."], "caution": "Some of these results are doubtful; see the notes after them.", "structure": {"cell": {"a": 3.509, "b": 14.182, "c": 5.042, "beta": 119.46}, "sites": [["C", "4e", 0.0946, 0.0485, 0.0063], ["H", "4e", 0.1569, 0.0648, 0.4301], ["H", "4e", 0.3125, 0.2128, 0.1107], ["H", "4e", 0.3169, 0.6857, 0.0357], ["O", "4e", 0.1328, 0.082, 0.7927], ["N", "4e", 0.2106, 0.0932, 0.2657], ["N", "4e", 0.3549, 0.1868, 0.313]], "relaxed_in": "r²SCAN+rVV10", "starting_structure": "a measured one from the Crystallography Open Database"}, "values": {"electron_mass_mₑ": 2.3, "electron_masses_by_direction_mₑ": {"at 14° from [10−1]": 1.2, "at 9° from [101]": 2.9, "along b": 9.6}, "electron_density_of_states_mass_mₑ": 2.7, "effective_density_of_conduction_states_at_300_K_per_cm3": 1.1e+20, "conduction_bottom_at": "Γ", "distance_to_the_next_conduction_band_eV": 0.0, "hole_mass_mₑ": 3.4, "hole_masses_by_direction_mₑ": {"along b": 1.8, "at 12° from c": 4.9, "at 12° from the normal to the bc plane": 9.3}, "hole_density_of_states_mass_mₑ": 4.0, "effective_density_of_valence_states_at_300_K_per_cm3": 2e+20, "valence_top_at": "zone-boundary point k = (0.5, 0, 0)", "distance_to_the_next_valence_band_eV": 0.02}, "ground_state": {"method": "r²SCAN+rVV10", "program": "dft", "energy_above_hull_meV_per_atom": 222, "magnetic_order": "none"}, "notes_on_the_results": {"notes": ["The remaining notes are on the crystal's structure and ground state.", "Its volume ends 7% smaller than in the measured structure from which it began. The calculation leaves out thermal and zero-point expansion."], "on_the_method": {"known_error": "We have no test on crystals of molecules or on bands as narrow as its holes', whose masses depend strongly on the functional, and whose real carriers often hop as small polarons."}}, "run_times": {"this_property": ["r²SCAN+rVV10 single point with band energies, 5 runs (28 atoms, 40 k-points): from 6 s (bands at 93 k-points) to 12 s (bands at 295 k-points) on 16 vCPUs (AMD EPYC), summing to 47 s.", "r²SCAN+rVV10 single point with band energies, 2 runs (28 atoms, 40 k-points): 8 s (bands at 1 k-point) and 9 s (bands at 5 k-points) on 4 vCPUs (AMD EPYC).", "BoltzTraP2, band interpolation and Boltzmann transport (28 atoms, 6 bands, 606 irreducible k-points): 39 s on 4 vCPUs (AMD EPYC).", "Together these used 16 vCPU-minutes."]}}